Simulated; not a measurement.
{"formula": "Hf2ZnN", "space_group": "Cmcm", "property": "electric field gradients and quadrupole couplings", "method": {"name": "r²SCAN", "program": "dft", "known_error": "In our tests on 74 crystals, 83 quadrupole couplings of various elements lay typically 10% from the measured ones, and within 25% four times in five, though small ones can be far off."}, "notes": ["The gradients are for atoms at rest. Vzz is the tensor's principal value of largest size. A coupling is the size of eQVzz/h, for the isotope's tabulated quadrupole moment Q (Stone, IAEA, INDC(NDS)-0833, 2021). A site's number counts its element's sites in the structure's order.", "Spin–orbit coupling is left out, which can move the gradients at and beside Hf. In our tests it moved some heavy elements' by next to nothing, and Bi's in Bi₂Se₃ by over half."], "caution": "Some of these results are doubtful; see the notes after them.", "values": {"sites": {"Hf1": {"Vzz_1e21_V_per_m2": 18.5, "asymmetry": 0.86, "isotope": "177Hf", "quadrupole_coupling_size_MHz": 1510, "highest_NQR_line_MHz": 298}, "Hf2": {"Vzz_1e21_V_per_m2": -14.3, "asymmetry": 0.39, "isotope": "177Hf", "quadrupole_coupling_size_MHz": 1164, "highest_NQR_line_MHz": 246}, "Zn": {"Vzz_1e21_V_per_m2": 4.79, "asymmetry": 0.29, "isotope": "67Zn", "quadrupole_coupling_size_MHz": 14.1, "highest_NQR_line_MHz": 4.17}, "N": {"Vzz_1e21_V_per_m2": -1.65, "asymmetry": 0.21, "Vzz_axis": "along c (towards a neighbouring Hf)", "isotope": "14N", "quadrupole_coupling_size_MHz": 0.813, "highest_NQR_line_MHz": 0.652}}}, "structure": {"cell": {"a": 3.227, "b": 16.951, "c": 4.376}, "sites": [["Hf", "4c", 0, 0.1068, 0.25], ["Hf", "4c", 0, 0.2915, 0.25], ["Zn", "4c", 0, 0.4611, 0.25], ["N", "4c", 0, 0.6984, 0.25]], "relaxed_in": "r²SCAN", "starting_structure": "a calculated one from the Alexandria database"}, "ground_state": {"method": "r²SCAN", "program": "dft", "energy_above_hull_meV_per_atom": 41, "magnetic_order": "none"}, "notes_on_the_results": {"notes": ["By Löwdin's projections, N's p orbital along the axis of Vzz holds 1.43 electrons, and the two across it 1.38 each on average. These counts move charge from anions to cations, so they compare only between sites with like neighbours, and to about 0.03 electron. In our tests an imbalance of under 0.2 electron followed the gradient poorly.", "At Hf1, Hf2 and Zn, a coarser mesh of k-points may change the gradient by up to a quarter, or by 0.04 × 10²¹ V/m² where it is small.", "Where the asymmetry is near 1, Vzz's sign and axis say little."]}, "run_times": {"this_property": ["r²SCAN single point with electric field gradients, 2 runs (8 atoms): 15 s (1,620 k-points) and 26 s (3,250 k-points) on 16 vCPUs (AMD EPYC).", "r²SCAN single point (8 atoms, 825 k-points): 34 s on 4 vCPUs (AMD EPYC).", "Together these used 13 vCPU-minutes."]}}